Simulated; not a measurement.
{"step": "Cu(hfac)(vtms)* → Cu(vtms)* + hfac*", "abbreviations": {"vtms": "vinyltrimethylsilane, SiC5H12", "hfac": "hexafluoroacetylacetonate, C5HO2F6"}, "face": "θ-CuAl₂(101)", "about": "Part of a network of reactions for the thermal atomic layer deposition of CuAl2 on itself. The slab was cut from the crystal at rev-vdW-DF2's lattice (a = 6.044, c = 4.870 Å), and is 6.3 Å thick, with its lowest 42% of atoms held and Al and Cu outermost. In rev-vdW-DF2 its surface energy is 20% above that of the lowest face that was tried, (001), at chemical potentials midway between those of the film's equilibria with its two neighbouring solids. In rev-vdW-DF2's tests of this slab with Cl, CO and an adatom, a finer k-mesh than the energies' moved an energy of adsorption by up to 0.03 eV (2.5%), a wider cell (where the site was the same) by 0.01 eV (1.1%), and more held layers by 0.11 eV (10.4%), where the percentages are of those energies' mean size. By rev-vdW-DF2's static energies this ending would take up more Al even at the film's Al-poor limit, so a lone fragment here binds to a face that would probably be partly covered. The film is taken to be this form of the crystal, though it may grow in another, or be amorphous.", "method": "Plane-wave PAW DFT in our DFT code. rev-vdW-DF2 made the structures and vibrations, from starts that learned potentials proposed, and r²SCAN+rVV10, optB88-vdW and RPBE are single points on those structures. optB88-vdW is close kin to rev-vdW-DF2, so their agreement shows little, and RPBE has no dispersion, so it binds large fragments too weakly. A star marks what is adsorbed. Each fragment is alone in its cell on a clean face, where a film that grows is crowded and rough. Energies are electronic, with no zero-point energy unless they say so. The slab is Al64Cu32, with its lowest 40 atoms held, in a cell of 1.88 nm² by 25 Å, with a dipole correction. Its k-mesh is 2×2 shifted for structures and 2×2 shifted for energies, which are extrapolated from a Gaussian smearing of 0.2 eV. Each energy had a search for lower electronic states. rev-vdW-DF2's also tested for a magnet, and the other methods have spin only where it found one. Wavenumbers are with the slab held still, so by the reduced mass the stretch of a bond to one of its atoms is too low, by up to about half where that atom is much the lighter. Reactants and products are each at their lowest found, and apart, from runs that aren't among those timed here. For a metal complex that any cycle doses, a whole silane, H2, O2, O3 and N2O, that is only among the forms in which it lands from the gas. Free molecules and solids were relaxed in rev-vdW-DF2 too, in cells and meshes of their own, and each method has one cutoff for them and the slab. Atoms count as bonded within 1.22 times the sum of their covalent radii plus 0.1 Å, and hollows of different stacking aren't told apart.", "search": "The learned potential PET-MAD began 32 scans, and refined the lowest, which it also tried at 24 other places. Another learned potential climbed from 32 copies of the lowest tops. DFT tried 1 of the lowest paths, and a lower one may exist. Moves between sites and conformers are taken to be faster than the step. One calculator jumped between all these structures, which is the likely cause of any warning on its trajectory's energy.", "known_errors": ["Against 15 barriers of small molecules on Ru, Rh, Ir and NiAl, derived from measurements (three are those of functionals that match molecular beams, one of them RPBE), the mean absolute error was 0.41 eV (46% of the mean size) in rev-vdW-DF2, 0.50 (55%) in r²SCAN+rVV10, 0.35 (39%) in optB88-vdW and 0.16 (18%) in RPBE. On average rev-vdW-DF2 put the 7 from the gas 0.56 eV (77%) too low, the 5 splittings on the surface 0.29 eV (31%) too low and the 3 recombinations 0.28 eV (22%) too high. In rev-vdW-DF2, 29 differences between them of over 0.2 eV (0.87 on average) were 58% off, and 86% had the right sign. So rev-vdW-DF2 missed our pass mark (0.2 eV and 25%, with differences under 50% off and 85% right in sign). RPBE met it. Trends between faces are barely tested. No measured case had a halogen, a precursor or a large ligand, or was on Mo or a silicide.", "In all 26 whole reactions that were checked against tabulated enthalpies (of metal halides, carbonyls and RuO₄), all four methods put the way from the gaseous precursor to the film too far uphill, by a mean 1.6 to 1.9 eV a molecule (47% to 57% of the mean size). Their spread doesn't show this error, and how it's shared among the steps is unknown.", "A random 162 steps were searched again on PET-MAD alone, about three times as hard and from another seed. In rev-vdW-DF2 its top was over 0.1 eV lower (about 14% of a typical barrier) in 24, and that much higher in 11. Only 10 of the lower ones were converged saddles that lead to the products, and those were at most 0.5 eV lower.", "As a test of the program alone, VASP made r²SCAN+rVV10 single points on the same structures for 1099 steps of smaller fragments without spin. Its barriers differed from our DFT code's by a mean 0.004 eV (0.6% of their mean size), and by at most 0.03."], "outcome": "The top is a saddle that was converged on DFT's forces, with a negative curvature along its mode. DFT relaxations from its two sides gave the structures before and after it. Those could stop at 0.05 eV/Å, so either may be a shelf and no true minimum.", "top_above_the_reactants_eV": {"rev-vdW-DF2": 0.07, "r²SCAN+rVV10": 0.13, "optB88-vdW": 0.06, "RPBE": -0.06, "range": "0.19 eV, of values near zero (0.07 eV without RPBE)"}, "top_above_the_free_molecule_eV": {"rev-vdW-DF2": -2.08, "r²SCAN+rVV10": -2.34, "optB88-vdW": -2.42, "RPBE": -0.27, "range": "2.15 eV, 121% of their mean size (0.34 eV without RPBE)", "signs": "agree"}, "reaction_energy_eV": {"rev-vdW-DF2": -0.94, "r²SCAN+rVV10": -1.11, "optB88-vdW": -0.77, "RPBE": -0.21, "range": "0.90 eV, 119% of their mean size (0.34 eV without RPBE)", "signs": "agree"}, "rates": {"about": "By transition-state theory, at kT/h over the highest in free energy of the top and the two sides, with no tunnelling, diffusion or count of equivalent paths. Where two fragments meet, a constant is per site, and is to be multiplied by both coverages. The adsorbate's atoms vibrate harmonically on a rigid slab, with imaginary modes and those under 50 cm⁻¹ raised to that, which understates the entropy of what is loosely bound.", "°C": [200, 300, 400], "forward": {"rev-vdW-DF2_zero_point_change_to_the_top_eV": 0.0, "rev-vdW-DF2_prefactor_over_the_top_at_300_°C_per_s": "3.9e+12", "log10_rate_constant_per_s": {"rev-vdW-DF2": [11.9, 12.0, 12.1], "r²SCAN+rVV10": [11.2, 11.5, 11.7], "optB88-vdW": [12.0, 12.1, 12.2], "RPBE": [13.0, 13.1, 13.1], "range": [1.8, 1.6, 1.4], "range_without_RPBE": [0.8, 0.6, 0.5]}}, "backward": {"rev-vdW-DF2_zero_point_change_to_the_top_eV": 0.03, "rev-vdW-DF2_prefactor_over_the_top_at_300_°C_per_s": "1.3e+14", "log10_rate_constant_per_s": {"rev-vdW-DF2": [3.0, 5.0, 6.4], "r²SCAN+rVV10": [0.5, 2.9, 4.7], "optB88-vdW": [4.9, 6.6, 7.7], "RPBE": [11.9, 12.5, 12.9], "range": [11.4, 9.6, 8.2], "range_without_RPBE": [4.4, 3.7, 3.0]}}, "from_the_gas": {"about": "Of an ideal gas that is trapped at every collision, and then either leaves or takes this step, on 15 sites a nm².", "collisions_per_site_and_s_at_10_Pa": [4200.0, 3800.0, 3500.0], "log10_chance_per_collision": {"rev-vdW-DF2": [0.0, 0.0, 0.0], "r²SCAN+rVV10": [0.0, 0.0, 0.0], "optB88-vdW": [0.0, 0.0, 0.0], "RPBE": [-3.6, -3.8, -3.9], "range": [3.6, 3.8, 3.9], "range_without_RPBE": [0.0, 0.0, 0.0]}}}, "in_rev-vdW-DF2": {"apart": {"Cu(hfac)(vtms)*": "Cu to 1 Al and 1 Cu; O to 1 Al and 1 Cu; O to 1 Al", "Cu(vtms)*": "Cu to 5 Al and 1 Cu; C to 1 Al and 1 Cu; C to 1 Al", "hfac*": "O to 1 Al; C to 1 Cu; C to 1 Al; O to 2 Al; F to 1 Al"}, "along_the_path": {"before": {"eV_against_the_top_on_the_structures_mesh": -0.06, "parting_Cu1–O25_Å": 2.1, "bonded": "Cu to 1 Al and 1 Cu; O to 1 Al and 1 Cu; O to 1 Al"}, "top": {"eV_against_the_top_on_the_structures_mesh": 0.0, "parting_Cu1–O25_Å": 2.63, "bonded": "Cu to 1 Al and 1 Cu; O to 1 Al and 1 Cu; O to 1 Al"}, "after": {"eV_against_the_top_on_the_structures_mesh": -0.29, "parting_Cu1–O25_Å": 4.56, "bonded": "Cu to 2 Al and 1 Cu; O to 1 Al (×2)"}}, "at_the_top": {"bonds_to_the_slab_Å": {"Cu1–Cu(s)": [2.38], "Cu1–Al(s)": [2.48], "O20–Al(s)": [1.86], "O20–Cu(s)": [2.17], "O25–Al(s)": [1.87]}, "own_bonds_Å": {"Cu1–C2": 2.08, "Cu1–C5": 2.14, "C2–C5": 1.38, "C5–Si7": 1.89, "Si7–C8": 1.88, "Si7–C12": 1.88, "Si7–C16": 1.88, "O20–C21": 1.34, "C21–C22": 1.39, "C22–C24": 1.39, "C24–O25": 1.33, "C24–C26": 1.51, "C26–F27": 1.37, "C26–F28": 1.36, "C26–F29": 1.36, "C21–C30": 1.5, "C30–F31": 1.37, "C30–F32": 1.35, "C30–F33": 1.37}, "bader_charge_e": -1.62, "bader_charges_e": {"Cu1": 0.09, "C2": -0.11, "C5": -0.73, "Si7": 2.79, "C8": -0.72, "C12": -0.7, "C16": -0.72, "O20": -1.31, "C21": 0.6, "C22": 0.0, "C24": 0.62, "O25": -1.3, "C26": 1.7, "F27": -0.63, "F28": -0.64, "F29": -0.63, "C30": 1.71, "F31": -0.63, "F32": -0.63, "F33": -0.64}, "work_function_eV": {"clean": 4.58, "with_it": 4.31}, "d_band_centre_of_the_bonded_atoms_when_clean_eV": -3.3, "moment_of_the_cell_μB": 0.71, "largest_move_of_a_slab_atom_Å": 0.72, "wavenumbers_cm-1": "37i 27 28 34 38 41 46 49 61 69 79 91 93 100 102 110 130 149 154 158 161 170 174 196 209 213 225 227 254 260 322 323 338 364 365 386 458 473 493 502 567 569 577 596 603 630 645 647 663 675 686 707 744 749 779 815 826 832 838 880 945 953 1010 1011 1021 1036 1055 1090 1103 1186 1232 1234 1236 1241 1245 1303 1350 1394 1395 1401 1401 1406 1413 1418 1479 1498 2926 2927 2939 2993 2994 3000 3006 3008 3009 3012 3019 3089 3137", "structure_Å": "Cu1 0.00 0.00 1.83; C2 1.01 0.31 3.62; H3 2.01 -0.08 3.41; H4 0.94 1.39 3.78; C5 -0.05 -0.53 3.90; H6 -0.97 -0.06 4.26; Si7 0.07 -2.40 4.14; C8 1.77 -2.99 3.58; H9 2.55 -2.65 4.28; H10 2.04 -2.61 2.58; H11 1.81 -4.09 3.54; C12 -0.13 -2.70 5.98; H13 -1.10 -2.33 6.35; H14 0.66 -2.19 6.56; H15 -0.07 -3.77 6.21; C16 -1.34 -3.26 3.24; H17 -2.31 -2.95 3.67; H18 -1.26 -4.35 3.34; H19 -1.36 -3.02 2.16; O20 -4.46 -1.08 1.21; C21 -4.64 -1.00 2.53; C22 -4.07 -0.01 3.32; H23 -4.40 0.09 4.36; C24 -3.09 0.85 2.84; O25 -2.52 0.74 1.64; C26 -2.69 2.08 3.62; F27 -3.43 3.17 3.26; F28 -1.39 2.41 3.42; F29 -2.87 1.91 4.96; C30 -5.55 -2.05 3.11; F31 -5.01 -3.30 3.00; F32 -5.81 -1.84 4.42; F33 -6.75 -2.10 2.45; Cu(s) 0.43 -0.89 -0.34; Al(s) 0.39 1.63 -0.01; Cu(s) -4.22 -2.63 -0.29; Al(s) -3.60 0.23 0.20"}}, "notes": ["Whatever has over nine atoms other than H is in a wider cell than the rest. Each energy is taken against its own cell's clean slab.", "In RPBE the top lies below the reactants or the products, so the barrier is only the rise to the higher of those."], "notes_on_the_results": {"doubts": ["hfac* moves an atom of the slab by 0.81 Å, so it doesn't simply lie on the face as that was cut."]}, "run_times": ["a search for a fragment's poses with the learned potential PET-MAD (129 atoms): 1,586 s on 16 vCPUs (AMD EPYC).", "a search for a step's saddles with the learned potential PET-MAD (129 atoms): 2,533 s on 16 vCPUs (Intel Xeon).", "rev-vdW-DF2 search for a saddle and its ends in our DFT code, with the learned potential PET-MAD choosing the steps (129 atoms): 1,186 s on 16 vCPUs (AMD EPYC).", "rev-vdW-DF2 relaxation of a slab in our DFT code (96 atoms): 142 s on 16 vCPUs (Intel Xeon).", "rev-vdW-DF2 single point on a slab in our DFT code, with a search for lower electronic states, 3 runs (96 to 129 atoms): 40 to 319 s each on 16 vCPUs (AMD EPYC, Intel Xeon).", "r²SCAN+rVV10 single point on a slab in our DFT code, with a search for lower electronic states, 2 runs (96 to 129 atoms): 136 to 721 s each on 16 vCPUs (Intel Xeon).", "optB88-vdW single point on a slab in our DFT code, with a search for lower electronic states, 2 runs (96 to 129 atoms): 31 to 348 s each on 16 vCPUs (AMD EPYC).", "RPBE single point on a slab in our DFT code, with a search for lower electronic states, 2 runs (96 to 129 atoms): 27 to 370 s each on 16 vCPUs (AMD EPYC, Intel Xeon).", "searches for saddles and their ends with a learned potential, and not DFT (129 atoms): 27 s on one shared H100.", "rev-vdW-DF2 force constants of an adsorbate by finite differences in our DFT code, 6 runs (129 atoms): 1,188 to 9,085 s each on 16 vCPUs (AMD EPYC, Intel Xeon)."]}